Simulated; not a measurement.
{"step": "cyclo[CH(SiI)CHCHCHCH]* → cyclo[CH(Si)CHCHCHCH]* + I*", "face": "ZrSi₂(021)", "about": "Part of a network of reactions for the thermal atomic layer deposition of ZrSi2 on itself. The slab was cut from the crystal at rev-vdW-DF2's lattice (a = 3.698, b = 14.789, c = 3.674 Å), and is 8.9 Å thick, with its lowest 56% of atoms held and Si outermost. In rev-vdW-DF2 it had the lowest surface energy, by only 2.8%, of 36 endings of 9 low-index faces that aren't polar, each in its smallest cell, at chemical potentials midway between those of the film's equilibria with its two neighbouring solids. In rev-vdW-DF2's tests of this slab with Cl, CO and an adatom, a finer k-mesh than the energies' moved an energy of adsorption by up to 0.02 eV (1.3%), a wider cell (where the site was the same) by 0.03 eV (2.3%), and more held layers by 0.10 eV (7.1%), where the percentages are of those energies' mean size. By rev-vdW-DF2's static energies this ending would take up more Si even at the film's Si-poor limit, so a lone fragment here binds to a face that would probably be partly covered.", "method": "Plane-wave PAW DFT in our DFT code. rev-vdW-DF2 made the structures and vibrations, from starts that learned potentials proposed, and r²SCAN+rVV10, optB88-vdW and RPBE are single points on those structures. optB88-vdW is close kin to rev-vdW-DF2, so their agreement shows little, and RPBE has no dispersion, so it binds large fragments too weakly. A star marks what is adsorbed. Each fragment is alone in its cell on a clean face, where a film that grows is crowded and rough. Energies are electronic, with no zero-point energy unless they say so. The slab is Zr18Si36, with its lowest 30 atoms held, in a cell of 0.92 nm² by 25 Å, with a dipole correction. Its k-mesh is 2×2 shifted for structures and 3×3 for energies, which are extrapolated from a Gaussian smearing of 0.2 eV. Each energy had a search for lower electronic states. rev-vdW-DF2's also tested for a magnet, and the other methods have spin only where it found one. Wavenumbers are with the slab held still, so by the reduced mass the stretch of a bond to one of its atoms is too low, by up to about half where that atom is much the lighter. Reactants and products are each at their lowest found, and apart, from runs that aren't among those timed here. Atoms count as bonded within 1.22 times the sum of their covalent radii plus 0.1 Å, and hollows of different stacking aren't told apart.", "search": "The learned potential PET-MAD began 18 scans and 40 guesses with the bonds half made, and refined the lowest, which it also tried at 24 other places. Another learned potential climbed from 32 copies of the lowest tops. DFT tried 3 of the lowest paths, and a lower one may exist. Moves between sites and conformers are taken to be faster than the step. One calculator jumped between all these structures, which is the likely cause of any warning on its trajectory's energy.", "known_errors": ["Against 15 barriers of small molecules on Ru, Rh, Ir and NiAl, derived from measurements (three are those of functionals that match molecular beams, one of them RPBE), the mean absolute error was 0.41 eV (46% of the mean size) in rev-vdW-DF2, 0.50 (55%) in r²SCAN+rVV10, 0.35 (39%) in optB88-vdW and 0.16 (18%) in RPBE. On average rev-vdW-DF2 put the 7 from the gas 0.56 eV (77%) too low, the 5 splittings on the surface 0.29 eV (31%) too low and the 3 recombinations 0.28 eV (22%) too high. In rev-vdW-DF2, 29 differences between them of over 0.2 eV (0.87 on average) were 58% off, and 86% had the right sign. So rev-vdW-DF2 missed our pass mark (0.2 eV and 25%, with differences under 50% off and 85% right in sign). RPBE met it. Trends between faces are barely tested. No measured case had a halogen, a precursor or a large ligand, or was on Mo or a silicide.", "A random 162 steps were searched again on PET-MAD alone, about three times as hard and from another seed. In rev-vdW-DF2 its top was over 0.1 eV lower (about 14% of a typical barrier) in 24, and that much higher in 11. Only 10 of the lower ones were converged saddles that lead to the products, and those were at most 0.5 eV lower.", "As a test of the program alone, VASP made r²SCAN+rVV10 single points on the same structures for 1099 steps of smaller fragments without spin. Its barriers differed from our DFT code's by a mean 0.004 eV (0.6% of their mean size), and by at most 0.03."], "outcome": "The top is a saddle that was converged on DFT's forces, with a negative curvature along its mode. DFT relaxations from its two sides gave the structures before and after it. Those could stop at 0.05 eV/Å, so either may be a shelf and no true minimum.", "top_above_the_reactants_eV": {"rev-vdW-DF2": 0.22, "r²SCAN+rVV10": 0.36, "optB88-vdW": 0.18, "RPBE": 0.05, "range": "0.31 eV, 153% of their mean size (0.18 eV without RPBE)"}, "reaction_energy_eV": {"rev-vdW-DF2": -0.92, "r²SCAN+rVV10": -0.92, "optB88-vdW": -0.88, "RPBE": -1.08, "range": "0.20 eV, 21% of their mean size (0.04 eV without RPBE)", "signs": "agree"}, "rates": {"about": "By transition-state theory, at kT/h over the highest in free energy of the top and the two sides, with no tunnelling, diffusion or count of equivalent paths. Where two fragments meet, a constant is per site, and is to be multiplied by both coverages. The adsorbate's atoms vibrate harmonically on a rigid slab, with imaginary modes and those under 50 cm⁻¹ raised to that, which understates the entropy of what is loosely bound.", "°C": [200, 300, 400], "forward": {"rev-vdW-DF2_zero_point_change_to_the_top_eV": -0.01, "rev-vdW-DF2_prefactor_over_the_top_at_300_°C_per_s": "9.4e+13", "log10_rate_constant_per_s": {"rev-vdW-DF2": [11.6, 12.1, 12.4], "r²SCAN+rVV10": [10.1, 10.9, 11.4], "optB88-vdW": [12.1, 12.5, 12.8], "RPBE": [13.0, 13.1, 13.1], "range": [2.9, 2.2, 1.7], "range_without_RPBE": [2.0, 1.6, 1.4]}}, "backward": {"rev-vdW-DF2_zero_point_change_to_the_top_eV": -0.01, "rev-vdW-DF2_prefactor_over_the_top_at_300_°C_per_s": "3.1e+12", "log10_rate_constant_per_s": {"rev-vdW-DF2": [0.4, 2.5, 4.0], "r²SCAN+rVV10": [-1.1, 1.3, 2.9], "optB88-vdW": [1.2, 3.2, 4.6], "RPBE": [0.0, 2.1, 3.5], "range": [2.3, 1.9, 1.7], "range_without_RPBE": [2.3, 1.9, 1.7]}}}, "in_rev-vdW-DF2": {"apart": {"cyclo[CH(SiI)CHCHCHCH]*": "Si to 2 Si and 1 Zr; C to 1 Si (×2)", "I*": "I to 1 Si and 1 Zr", "cyclo[CH(Si)CHCHCHCH]*": "Si to 3 Si and 2 Zr"}, "along_the_path": {"before": {"eV_against_the_top_on_the_structures_mesh": -0.02, "parting_I1–Si2_Å": 2.68, "bonded": "I to 1 Zr; Si to 2 Si and 1 Zr"}, "top": {"eV_against_the_top_on_the_structures_mesh": 0.0, "parting_I1–Si2_Å": 2.93, "bonded": "I to 1 Si and 1 Zr; Si to 2 Si and 2 Zr"}, "after": {"eV_against_the_top_on_the_structures_mesh": -0.9, "parting_I1–Si2_Å": 4.55, "bonded": "I to 1 Si and 1 Zr; Si to 2 Si and 2 Zr"}}, "at_the_top": {"bonds_to_the_slab_Å": {"I1–Si(s)": [3.0], "I1–Zr(s)": [3.21], "Si2–Si(s)": [2.31, 2.38], "Si2–Zr(s)": [2.79, 3.25]}, "own_bonds_Å": {"I1–Si2": 2.93, "Si2–C3": 1.96, "C3–C5": 1.49, "C5–C7": 1.37, "C7–C9": 1.45, "C3–C11": 1.48, "C9–C11": 1.37}, "bader_charge_e": -0.44, "bader_charges_e": {"I1": -0.4, "Si2": 0.5, "C3": -0.57, "C5": -0.07, "C7": -0.03, "C9": -0.04, "C11": -0.06}, "work_function_eV": {"clean": 4.95, "with_it": 4.44}, "d_band_centre_of_the_bonded_atoms_when_clean_eV": 1.29, "largest_move_of_a_slab_atom_Å": 0.14, "wavenumbers_cm-1": "30i 33 40 63 66 93 101 113 184 198 304 432 559 666 710 749 805 806 889 896 910 946 979 1023 1073 1098 1206 1273 1370 1423 1522 3024 3107 3118 3130 3137", "structure_Å": "I1 0.00 0.00 1.85; Si2 -1.17 -2.56 1.02; C3 -1.53 -3.03 2.89; H4 -1.85 -2.10 3.38; C5 -0.23 -3.63 3.28; H6 0.69 -3.07 3.45; C7 -0.38 -4.99 3.34; H8 0.40 -5.71 3.54; C9 -1.76 -5.32 3.07; H10 -2.18 -6.32 3.06; C11 -2.46 -4.16 2.83; H12 -3.52 -4.08 2.59; Zr(s) 0.45 -0.83 -1.21; Si(s) -0.18 1.93 -0.44; Zr(s) -1.65 -3.98 -1.34; Si(s) -2.40 -1.28 -0.45; Si(s) 0.84 -3.44 0.10"}}, "run_times": ["a search for a fragment's poses with the learned potential PET-MAD (66 atoms): 812 s on 16 vCPUs (Intel Xeon).", "a search for a step's saddles with the learned potential PET-MAD (66 atoms): 897 s on 16 vCPUs (AMD EPYC).", "rev-vdW-DF2 search for a saddle and its ends in our DFT code, with the learned potential PET-MAD choosing the steps (66 atoms): 593 s on 16 vCPUs (Intel Xeon).", "rev-vdW-DF2 relaxation of a slab in our DFT code (54 atoms): 18 s on 16 vCPUs (AMD EPYC).", "rev-vdW-DF2 single point on a slab in our DFT code, with a search for lower electronic states, 3 runs (54 to 66 atoms): 11 to 183 s each on 16 vCPUs (AMD EPYC, Intel Xeon).", "r²SCAN+rVV10 single point on a slab in our DFT code, with a search for lower electronic states, 2 runs (54 to 66 atoms): 78 to 105 s each on 16 vCPUs (Intel Xeon).", "optB88-vdW single point on a slab in our DFT code, with a search for lower electronic states, 2 runs (54 to 66 atoms): 36 to 50 s each on 16 vCPUs (AMD EPYC, Intel Xeon).", "RPBE single point on a slab in our DFT code, with a search for lower electronic states, 2 runs (54 to 66 atoms): 16 to 23 s each on 16 vCPUs (AMD EPYC).", "searches for saddles and their ends with a learned potential, and not DFT (66 atoms): 28 s on one shared H100.", "rev-vdW-DF2 force constants of an adsorbate by finite differences in our DFT code, 2 runs (66 atoms): 526 to 656 s each on 16 vCPUs (Intel Xeon)."]}